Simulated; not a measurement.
{"formula": "Ba2Bi2O2Te3", "space_group": "C2/m", "property": "refractive index and optical absorption", "method": {"name": "r²SCAN with spin–orbit coupling, by independent particles, with the shift that would give HSE06's gap without the coupling, and without excitons, local fields or phonons", "program": "dft", "known_error": "In our tests it missed 15 measured gaps of compounds of Tl, Pb or Bi by 0.4 eV on average, mostly too low, and eight refractive indices were 4% too high."}, "notes": ["Each transition is smeared by 0.1 eV, which limits how well an onset is placed.", "The remaining notes are on the crystal's structure and ground state.", "Without spin–orbit coupling, the gap in r²SCAN+rVV10 of a compound of Pb, Bi or Po can be far wider than the real one, as it is in PbTe and Bi₂Te₃.", "With spin–orbit coupling a gap in r²SCAN+rVV10 is usually too narrow, so it needn't be nearer the real one than the gap without."], "structure": {"cell": {"a": 14.518, "b": 4.378, "c": 9.961, "beta": 121.57}, "sites": [["Ba", "4i", 0.1124, 0, 0.4072], ["Bi", "4i", 0.3136, 0, 0.8603], ["O", "4i", 0.3126, 0, 0.648], ["Te", "2a", 0, 0, 0], ["Te", "4i", 0.3637, 0, 0.2655]], "relaxed_in": "r²SCAN+rVV10", "starting_structure": "a calculated one, made by putting other elements into a structure from the Materials Project or the Crystallography Open Database and relaxing it with the learned potential PET-OMat"}, "values": {"refractive_index_at_long_wavelengths": 3.49, "electronic_permittivity": 12.7, "refractive_index_at_589_nm": 4.31, "refractive_index_at_589_nm_by_polarisation": {"at 5° from c": 2.73, "along b": 4.32, "nearly perpendicular to the bc plane": 5.84}, "birefringence_at_long_wavelengths": 1.65, "birefringence_at_589_nm": 3.109, "abbe_number": null, "onset_of_direct_absorption_at_1_per_μm_eV": 1.08, "onset_above_band_gap_eV": 0.06, "onset_of_direct_absorption_at_10_per_μm_eV": 1.54, "direct_absorption_at_589_nm_per_μm": 43, "efficiency_of_an_ideal_solar_cell_0.5_μm_thick_by_direct_absorption_percent": 30.0}, "ground_state": {"method": "r²SCAN+rVV10", "program": "dft", "energy_above_hull_meV_per_atom": 0, "magnetic_order": "none"}, "notes_on_the_results": {"notes": ["Every transition is moved up by 0.20 eV, which without the coupling would make the least direct gap 1.75 eV, as in HSE06. The coupling narrows r²SCAN's least direct gap by 0.72 eV, to 0.84 eV, which the shift makes 1.03 eV. It narrows r²SCAN's band gap by 0.68 eV, and the same change turns the 1.70 eV in HSE06 into 1.02 eV.", "Some polarisation reaches 1 per μm at 1.03 eV, and at 1.57 eV all of them do, a spread of 0.53 eV. The first polarisation lies along b and the last at 4° from c, 90° apart.", "Up to 8 eV, the mean ε₂, smoothed, has peaks of 21 at 2.3 eV and 7.2 at 4.2 eV.", "Light of 589 nm lies above the direct gap, so the index there is the real part of a complex one, which we haven't tested and which can change fast with the wavelength. The mean index doesn't rise from 656 nm to 486, where it is 4.26 and 2.88, so it has no Abbe number.", "The mean indices, the absorption, its onsets and the efficiency are from n and k averaged over the three principal polarisations, whose permittivities are the eigenvalues of the complex tensor. The electronic permittivity is the mean of those eigenvalues in the static limit, and so needn't be the mean index squared. At 589 nm the three polarisations have indices of 2.76, 4.32 and 5.84, and coefficients 4πk/λ of 4.6, 70 and 53 per μm. The principal polarisations aren't all linear here, so their indices differ from those of linear ones, which give the birefringence. The onsets that are given for single polarisations are for linear ones, which needn't be these. Where the polarisations differ much, a real film or powder can be far from their mean, depending on its grains' size and orientation.", "Sunlight (AM1.5G) offers 47.1 mA/cm² above the band gap of 1.02 eV, of which a film 500 nm thick on a mirror, with no reflection at its front, absorbs 44.7. With only the radiative loss of a perfect absorber with that gap, a film's efficiency would be 30.0%.", "Without the coupling, by the same functional and shift, absorption would reach 1 per μm at 1.87 eV, which is 0.17 eV above its band gap of 1.70 eV; the spread between polarisations would be 0.33 eV; at 589 nm the absorption would be 19 per μm and the index 4.95; a film's efficiency would be 24.1%."]}, "run_times": {"this_property": ["r²SCAN single point, 2 runs (9 atoms): 8 s (48 k-points) and 14 s (144 k-points) on 4 vCPUs (AMD EPYC).", "r²SCAN single point with band energies (9 atoms, 48 k-points, bands at 86 k-points): 9 s on 16 vCPUs (AMD EPYC).", "r²SCAN single point with band energies, 2 runs (9 atoms, 48 k-points): 12 s (bands at 15 k-points) and 17 s (bands at 36 k-points) on 4 vCPUs (AMD EPYC).", "HSE06 single point with band energies (9 atoms, 54 k-points, bands at 5 k-points): 28 s on 16 vCPUs (AMD EPYC).", "r²SCAN+SOC single point with band energies (9 atoms, 48 k-points, with a search for the band edges over many further k-points): 15 s on 16 vCPUs (AMD EPYC).", "r²SCAN+SOC single point with independent-particle optics (9 atoms, 180 k-points, 1,440-point k-mesh for the optics, 116 empty bands): 28 min on 16 vCPUs (AMD EPYC).", "r²SCAN single point with independent-particle optics (9 atoms, 180 k-points, 1,440-point k-mesh for the optics, 58 empty bands): 3.3 min on 16 vCPUs (AMD EPYC).", "r²SCAN single point with independent-particle optics (9 atoms, 81 k-points, 58 empty bands): 11 min on 4 vCPUs (AMD EPYC).", "Together these used 9.3 vCPU-hours."]}}